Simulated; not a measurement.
{"formula": "Y5Ru2O12", "space_group": "C2/m", "property": "orbital make-up of the electronic states", "method": {"name": "r²SCAN, with Löwdin's projections of the states", "program": "our DFT code", "known_error": "In our tests on 61 crystals, our DFT code and VASP agreed within 0.05 eV on a centre and 1 point on a share nine times in ten, but another choice of orbitals often changes a share by 10 to 60% of itself, and typically moves a centre by 0.1 eV, or by 0.3 for an early metal's d and 0.7 for a metal's p."}, "notes": ["Our DFT code projects the states on free atoms' orbitals, made orthogonal by Löwdin's method, and our own script averages over energy, so counts and shares are approximate.", "A shell's centre is the mean energy of the middle 80% of its filled states, over all its element's atoms, and its marks are the means around their 10% and 90% points. Its count includes its share of the bonds, so a formally empty shell has one too.", "What a shell has below the lowest energy that is counted, as in the 2s bands of N, O and F, is left out, so its count can be short.", "Energies are from the valence-band top, and states are counted down to −12 eV. A shell may have gaps between its marks, so its centre is a mean and needn't be a level. Weight in a distant band can pull a mark far out, and the centre too.", "The shares of the highest filled and the lowest empty state are means over any states that are degenerate with them. Those within 0.3 eV can differ, since a flatter band nearby can outweigh that state.", "The rest of the states lies in shells that aren't named, such as most elements' outer s, or in no orbital, as between the atoms. Most metals' empty p shells aren't projected on, so their neighbours' counts and shares take in part of that weight.", "The d shell of Y is wide enough to take in part of the neighbours' states, so its weight in the filled states can be too high.", "The remaining notes are on the crystal's structure and ground state.", "r²SCAN can choose the wrong magnetic order, or give one to a crystal that really has none."], "caution": "The crystal's structure or ground state is in some doubt; see the notes after the results.", "structure": {"cell": {"a": 12.305, "b": 5.788, "c": 7.322, "beta": 107.5}, "sites": [["Y", "2a", 0, 0, 0], ["Y", "4i", 0.303, 0, 0.1401], ["Y", "4i", 0.3103, 0, 0.6714], ["Ru", "4h", 0, 0.2357, 0.5], ["O", "4i", -0.0001, 0, 0.3069], ["O", "4i", 0.4994, 0, 0.3182], ["O", "8j", 0.1534, 0.2509, 0.0746], ["O", "8j", 0.1637, 0.2581, 0.5825]], "relaxed_in": "r²SCAN", "starting_structure": "a calculated one from the Open Quantum Materials Database"}, "values": {"filled_shells": {"Y 4d": {"electrons_per_atom": 1.1, "centre_eV": -2.95, "lower_mark_eV": -5.2, "upper_mark_eV": -1.4}, "Ru 4d": {"electrons_per_atom": 5.7, "centre_eV": -3.84, "lower_mark_eV": -6.3, "upper_mark_eV": -0.2}, "O 2p": {"electrons_per_atom": 4.9, "centre_eV": -2.79, "lower_mark_eV": -5.5, "upper_mark_eV": -1.1}}, "shares_within_0.3_eV_of_the_valence_band_top_percent": {"Ru 4d": 55, "O 2p": 40, "Y 4d": 2, "the rest": 3}, "shares_within_0.3_eV_of_the_conduction_band_bottom_percent": {"Ru 4d": 67, "O 2p": 28, "Y 4d": 3, "the rest": 2}, "shares_of_the_highest_filled_state_percent": {"Ru 4d": 56, "O 2p": 40, "Y 4d": 2, "the rest": 2}, "shares_of_the_lowest_empty_state_percent": {"Ru 4d": 67, "O 2p": 28, "Y 4d": 3, "the rest": 2}}, "ground_state": {"method": "r²SCAN", "program": "our DFT code", "energy_above_hull_meV_per_atom": 0, "magnetic_order": "antiferromagnetic"}, "notes_on_the_results": {"notes": ["The remaining notes are on the crystal's structure and ground state.", "Without a U, the gap in r²SCAN of a compound with moments on an open d shell can be several times too narrow.", "The ground state leaves out spin–orbit coupling, which is strong on Ru, and can change or remove the moments, and with them the order and any gap."]}, "run_times": {"this_property": ["Our DFT code, r²SCAN single point with density of states (38 atoms, 48 k-points, 432-point k-mesh for the density of states, spin-polarised): 6.6 min on 16 vCPUs (Intel Xeon)."]}}